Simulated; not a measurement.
{"formula": "CsTlSnSe3", "space_group": "C2/m", "property": "band gap", "method": {"name": "HSE06, without phonons or spin–orbit coupling, but for the values that name the coupling", "program": "dft", "known_error": "In our tests on 150 semiconductors to which it gave 1 to 4 eV, HSE06 missed the measured gap by 0.3 eV on average, and was up to about 1 eV too narrow in ionic ones."}, "notes": ["HSE06's band edges were sought on its k-mesh, at points where the ground state's bands lie at or near their edges, and where its own levels pointed to a narrower gap. So a place that symmetry doesn't fix is usually taken from those bands, and is only rough.", "The change that spin–orbit coupling makes to the gap is from HSE06 made self-consistent with it.", "Coordinates of k are in the reciprocal axes of the conventional cell."], "values": {"band_gap_eV": 2.2, "gap_type": "indirect", "valence_top_at": "zone-boundary point k = (0.5, 0.5, 0)", "conduction_bottom_at": "near k = (0.02, 0, 0.28)", "least_direct_gap_eV": 2.44, "least_direct_gap_at": "near k = (0.29, 0.06, 0.24)", "band_gap_with_spin_orbit_eV": 2.16, "least_direct_gap_with_spin_orbit_eV": 2.38}, "structure": {"cell": {"a": 13.89, "b": 7.193, "c": 10.259, "beta": 124.8}, "sites": [["Cs", "4i", 0.1988, 0, 0.8346], ["Tl", "4i", 0.3983, 0, 0.6075], ["Sn", "4i", 0.1241, 0, 0.1986], ["Se", "4g", 0, 0.2649, 0], ["Se", "4i", 0.1186, 0, 0.4354], ["Se", "4i", 0.3264, 0, 0.2625]], "relaxed_in": "r²SCAN+rVV10", "starting_structure": "a calculated one, made by putting other elements into a structure from the Materials Project or the Crystallography Open Database and relaxing it with the learned potential PET-OMat"}, "ground_state": {"method": "r²SCAN+rVV10", "program": "dft", "energy_above_hull_meV_per_atom": 5, "band_gap_eV": 1.78, "band_gap_with_spin_orbit_eV": 1.74, "magnetic_order": "none"}, "run_times": {"this_property": ["HSE06 single point with band energies, 2 runs (12 atoms): 27 s (12 k-points, bands at 4 k-points) and 32 s (30 k-points, bands at 7 k-points) on 16 vCPUs (Intel Xeon).", "HSE06+SOC single point with band energies (12 atoms, 12 k-points, bands at 4 k-points): 2.6 min on 32 vCPUs (Intel Xeon).", "Together these used 98 vCPU-minutes."]}}